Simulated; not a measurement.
{"film": "amorphous In–Ga–Zn oxide (In:Ga:Zn = 1:1:2)", "defect": "two H in an oxygen vacancy", "method": "Plane-wave PAW DFT in VASP 6.6.1, with the potentials In_d, Ga_d_GW, Zn, O and H, at 450 eV, in a periodic amorphous cell of about 72 metal atoms, made self-consistent at the one k-point (¼, ¼, ¼). Each run begins with a rough one in PBEsol, which in a charged cell gives a BRMIX warning, as it starts from neutral atoms. Every run is a single point at a structure that r²SCAN relaxed in our DFT code, in a cell that a learned potential had quenched. A defect's structure is a minimum from a search about one site. It needn't be the lowest there, nor its charge the stable one. The cell has one defect for about 100 O, and a uniform background cancels any charge. Its O are matched to the perfect film's by the least movement, which also names any vacant site, and a distance from the defect is from the nearest of that site and its H. r²SCAN and LAK are meta-GGAs, and HSE06 is a screened hybrid. A quadrupole coupling, as NMR sees it, is C_Q = eQV_zz/h, where V_zz is the largest principal value in size of the electric field gradient at the nucleus, with the atoms at rest and no spin. η is that tensor's asymmetry, from 0 to 1, and near 1 the sign of C_Q means little. Q is 2.85783 for ²H, −25.58 for ¹⁷O, 772 for ¹¹⁵In, 107 for ⁷¹Ga and 122 for ⁶⁷Zn, in mb (Pyykkö, Mol. Phys. 116, 1328, 2018), the last good to 8%. The cores are frozen, so their polarisation is left out. The atoms described are any H, any hydroxyl's O, the nearest metal to any H on metal and, where electrons are trapped, the nearby metal or pair of metals whose spheres gain most s electrons in r²SCAN. Beside an H, those must also match the metals that hold the electrons in our DFT code. If that leaves no O or no metal, the most changed one is added, which is that within 4 Å whose 1s level the defect moves most, up or down. In, Ga and Zn count as bonded to O within 2.65, 2.35 and 2.5 Å, and to H within 2.45, 2.2 and 2.25, and H to O within 1.3.", "film's_making": "The film is modelled by 8 cubic, periodic and stoichiometric cells of 162 atoms, with no surface and no hydrogen of their own. A learned potential cooled each from a melt, at 30 K/ps from 1,900 to 700 K, at no pressure. Most compositions were cooled more slowly, but those like this one then tend to crystallise. r²SCAN relaxed the cells to zero pressure, though a cube keeps a shear stress of about 1 GPa, and aged them: it put a vacancy (neutral, and +2) or a proton at each O, or a hydride beside each metal atom, relaxed, undid that and relaxed again, and kept any form that was over 0.04 eV lower with no O–O or metal–metal bond. A wider search can still find lower ones. A sputtered or ALD film isn't made so, and its structure may differ.", "known_errors": "Against PySCF's r²SCAN with all electrons in 11 small molecules, the gradients at In, Ga and Zn were on average 10 to 12% too small with the usual potentials, and 2 to 4% with semicore ones, which free the next s and p shells. With either they were about 4% too small at O, and 3% too large at H. In four cells of amorphous InGaZnO₄, semicore potentials raised In's by 10%, Ga's by 9% and Zn's by 4%. No value here is corrected for that. In five defects' cells with the usual potentials, a cutoff of 600 eV or four k-points moved an element's in r²SCAN by under 1% on average. No larger cell was tried, and no second code has repeated a film.", "lab_check": "Against seven measured couplings of Zn, Ga and O in crystalline oxides and hydroxides, r²SCAN's median miss was 20%, which misses our bar of 15%, LAK's 20% and HSE06's 18%. r²SCAN's were 20 to 26% too small at three Ga, 43% at the one Zn, and up to 17% too large at three O. With semicore potentials, which we tried afterwards, its median miss was 18%. We found none at In or H, or in a film.", "series": "Quadrupole couplings: pairs of H in oxygen vacancies in amorphous In–Ga–Zn oxide (In:Ga:Zn = 1:1:2)", "cell": {"name": "cell 8, site 133", "atoms_with_no_defect": "In18 Ga18 Zn36 O90", "side_Å": 12.73, "film's_density_g/cm³": 5.67}, "charge": "0", "hydrogen_is": "two H on metals", "metals_about_the_vacant_site_in_the_perfect_film": "In2Zn2", "atoms_within_4_Å_of_the_defect_or_described_below,_by_their_numbers_in_this_cell,_xyz_in_Å": "the vacant site: 1.01 -0.05 -0.56; H 161: 0.00 0.00 0.00; H 162: 2.13 0.03 -1.06; Zn 65: -0.05 -1.52 -0.70; In 13: 1.96 -0.11 -2.77; In 8: -0.35 1.56 -1.04; O 78: 4.24 0.99 0.00; Zn 47: 1.88 -0.75 1.74; O 102: 1.19 -2.29 0.67; O 80: 3.06 -2.19 -2.25; Zn 52: 3.60 2.33 -1.27; O 88: 1.68 2.70 -0.65; O 117: 0.02 0.82 -2.97; O 73: -0.55 2.54 0.89; O 93: -2.42 1.14 -0.77; O 155: -1.94 -1.88 -1.05; O 74: 0.36 -2.09 -2.57; O 99: 3.10 2.00 -3.08; O 112: 1.95 1.32 2.04; Zn 43: 2.67 -3.09 -0.49; Zn 45: -2.44 1.79 1.15; Ga 24: 1.28 2.76 1.15; Zn 42: -1.22 -1.01 2.96; Zn 38: -3.32 -0.62 -0.66; O 81: 0.68 -0.75 3.32; O 122: -2.66 0.17 2.28; O 128: -1.36 -2.74 2.05; Ga 23: 4.72 -1.87 -2.91; O 86: 2.58 -0.25 -4.74; O 118: 5.26 -0.09 -3.18; In 3: 4.09 1.47 1.99; Ga 25: 0.34 -3.51 1.89", "nuclei": [{"nucleus": "²H of atom 161", "is": "an H on metal", "neighbours_(and_how_many_O_each_metal_has)": "Zn at 1.68 Å (3 O), In at 1.91 Å (5 O); nearest O at 2.66 and 2.75 Å", "C_Q_MHz": {"r²SCAN": 0.053, "LAK": 0.055, "HSE06": 0.055}, "η": {"r²SCAN": 0.51, "LAK": 0.5, "HSE06": 0.52}}, {"nucleus": "²H of atom 162", "is": "an H on metal", "neighbours_(and_how_many_O_each_metal_has)": "In at 1.73 Å (5 O); nearest O at 2.55 and 2.68 Å", "C_Q_MHz": {"r²SCAN": 0.059, "LAK": 0.061, "HSE06": 0.06}, "η": {"r²SCAN": 0.04, "LAK": 0.04, "HSE06": 0.04}}, {"nucleus": "¹⁷O of atom 99", "is": "the most changed O within 4 Å", "neighbours_(and_how_many_O_each_metal_has)": "Zn at 1.91 Å (4 O), Zn at 2.05 Å (5 O), In at 2.16 Å (5 O), In at 2.42 Å (5 O)", "from_the_defect_Å": 2.99, "in_the_perfect_film": "Zn at 1.89 Å (4 O), In at 2.12 Å (6 O), In at 2.13 Å (6 O)", "moved_from_there_Å": 0.53, "in_the_perfect_film_in_r²SCAN": {"C_Q_MHz": 3.85, "η": 0.71}, "C_Q_MHz": {"r²SCAN": 1.12, "LAK": 1.01, "HSE06": 1.18}, "η": {"r²SCAN": 0.49, "LAK": 0.64, "HSE06": 0.39}}, {"nucleus": "⁶⁷Zn of atom 65", "is": "the nearest metal to an H on metal", "neighbours": "O at 1.95, 2.00 and 2.00 Å; H at 1.68 Å; nearest metal In at 3.03 Å", "from_the_defect_Å": 1.68, "in_the_perfect_film": "O at 1.90, 1.97, 1.97 and 2.04 Å; nearest metal Zn at 2.96 Å", "moved_from_there_Å": 0.21, "in_the_perfect_film_in_r²SCAN": {"C_Q_MHz": -21.7, "η": 0.7}, "C_Q_MHz": {"r²SCAN": 20.4, "LAK": 20.8, "HSE06": 20.6}, "η": {"r²SCAN": 0.56, "LAK": 0.56, "HSE06": 0.59}}, {"nucleus": "¹¹⁵In of atom 13", "is": "the nearest metal to an H on metal", "neighbours": "O at 2.07, 2.17, 2.40, 2.42 and 2.55 Å; H at 1.73 Å; nearest metal Zn at 3.21 Å", "from_the_defect_Å": 1.73, "in_the_perfect_film": "O at 2.13, 2.15, 2.20, 2.21, 2.29 and 2.39 Å; nearest metal Zn at 3.07 Å", "moved_from_there_Å": 0.18, "in_the_perfect_film_in_r²SCAN": {"C_Q_MHz": 127, "η": 0.47}, "C_Q_MHz": {"r²SCAN": -506, "LAK": -503, "HSE06": -529}, "η": {"r²SCAN": 0.47, "LAK": 0.46, "HSE06": 0.46}}], "other_atoms_within_4_Å": {"columns": "the atom (and its neighbours), its distance from the defect in Å, C_Q in MHz in the perfect film in r²SCAN, the same here in r²SCAN, LAK and HSE06, and η here in r²SCAN", "rows": ["In 8 (5 O and 1 H, was 6 O) 1.91 -159 -188 -183 -199 0.28", "O 78 (In2Zn) 2.55 3.80 3.90 3.63 4.14 0.11", "Zn 47 (4 O, was 5 O) 2.56 29.1 19.8 20.2 20.2 0.62", "O 102 (GaZn3) 2.56 -2.06 2.42 2.39 2.44 0.57", "O 80 (InGaZn2) 2.68 3.80 -4.52 -4.30 -4.66 0.53", "Zn 52 (4 O) 2.74 -17.9 23.1 23.5 23.3 0.96", "O 88 (InGaZn2) 2.74 -1.94 -1.40 -1.31 -1.45 0.85", "O 117 (In2Ga) 2.75 4.45 4.28 3.95 4.51 0.42", "O 73 (InGaZn2) 2.75 1.88 1.86 1.67 2.02 0.82", "O 93 (InZn3) 2.78 3.10 3.00 2.85 3.11 0.25", "O 155 (In2Zn2) 2.89 2.08 1.82 1.74 1.89 0.53", "O 74 (In2Zn2) 2.94 2.14 2.81 2.60 2.96 0.42", "O 112 (InGaZn2) 3.08 -1.62 -1.66 -1.52 -1.77 0.56", "Zn 43 (4 O) 3.21 -24.7 -23.9 -24.0 -25.0 0.71", "Zn 45 (4 O) 3.24 -20.1 -20.1 -20.4 -21.2 0.41", "Ga 24 (4 O) 3.25 16.0 15.1 15.1 15.6 0.48", "Zn 42 (4 O) 3.36 -12.2 -11.5 -11.8 -12.2 0.78", "Zn 38 (4 O) 3.44 43.3 42.2 42.9 42.2 0.16", "O 81 (Zn4) 3.47 -1.84 -1.85 -1.88 -1.81 0.58", "O 122 (InZn3) 3.50 3.22 3.25 3.13 3.33 0.76", "O 128 (InGaZn, was In2GaZn) 3.69 3.07 3.63 3.40 3.79 0.17", "Ga 23 (4 O) 3.70 -20.7 -22.5 -22.6 -23.6 0.46", "O 86 (In2Zn, was In3Zn) 3.72 -2.11 3.34 3.04 3.57 0.56", "O 118 (In2Ga) 3.78 3.91 4.08 3.75 4.33 0.91", "In 3 (5 O) 3.90 -174 -213 -212 -226 0.54", "Ga 25 (4 O) 4.00 -11.9 15.5 15.4 16.1 0.78"]}, "run_times": ["r²SCAN ground state, with core levels and field gradients, in VASP, 2 runs (162 to 163 atoms): 724 to 755 s each on 16 vCPUs (AMD EPYC).", "LAK ground state, with core levels and field gradients, in VASP (163 atoms): 752 s on 16 vCPUs (AMD EPYC).", "HSE06 ground state, with core levels and field gradients, in VASP (163 atoms): 3,206 s on 16 vCPUs (AMD EPYC)."]}